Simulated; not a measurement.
{"formula": "ZrCo4In", "space_group": "F-43m", "property": "Bader charges", "method": {"name": "r²SCAN, with Bader's analysis of the density", "program": "our DFT code", "known_error": "In our tests on over 100 crystals, our DFT code's and VASP's mean charges of an element differed by 0.01 e in the median, and by about 0.3 e at most, in perchlorates, where our DFT code's match a calculation with all the electrons."}, "notes": ["A Bader charge is not an oxidation state: in a salt it's usually smaller, and in an alloy it also counts how the atoms share the space.", "Our own script averages the atoms' charges, and gives any maximum of the density on a bond between two like atoms of a non-metal or metalloid to those atoms.", "Electrons between the atoms, as in an electride, count as an atom's unless the density has a maximum there.", "The remaining notes are on the crystal's structure and ground state.", "r²SCAN puts the magnetic metals Cr, Fe and Co too low in energy beside many of their compounds, so one that has been made can seem unstable, most of all where that element is among its competing phases.", "r²SCAN can give a metal moments that are too large, or that the real one lacks, and can choose the wrong order."], "values": {"mean_charges_e": {"Zr": 1.51, "Co": -0.4, "In": 0.08}, "mean_basin_volumes_Å3": {"Zr": 13.5, "Co": 13.2, "In": 17.4}}, "structure": {"cell": {"a": 6.949}, "sites": [["Zr", "4a", 0, 0, 0], ["Co", "16e", 0.6262, 0.6262, 0.6262], ["In", "4c", 0.25, 0.25, 0.25]], "relaxed_in": "r²SCAN", "starting_structure": "a calculated one from the Alexandria database"}, "ground_state": {"method": "r²SCAN", "program": "our DFT code", "energy_above_hull_meV_per_atom": 37, "magnetic_order": "ferromagnetic"}, "run_times": {"this_property": ["Our DFT code, r²SCAN single point with Bader charges (6 atoms, 1,024 k-points, spin-polarised): 50 s on 4 vCPUs (AMD EPYC)."]}}